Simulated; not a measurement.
{"formula": "Y6Fe2Sn", "space_group": "Immm", "property": "Mössbauer parameters", "of": {"nucleus": "119Sn"}, "method": {"name": "r²SCAN", "program": "dft", "known_error": "In our tests its isomer shifts missed 27 measured ones by 0.12 mm/s on average, and its splittings were typically a quarter off, and too large for tin(II)."}, "notes": ["The parameters are for atoms at rest. Velocities are for the γ ray of 23.87 keV. The splitting has the sign of eQVzz, for the excited level's tabulated quadrupole moment Q of −132 mb (Stone, IAEA, INDC(NDS)-0833, 2021). A site's number counts its element's sites in the structure's order.", "The hyperfine field rests on the calculated magnetic order, leaves out its orbital and dipolar parts, and isn't given as a value. At Sb in Pd₂MnSb it was 15% too large (Phys. Rev. C 13, OSTI 7362589).", "The isomer shift is against CaSnO₃ or SnO₂, from the density at the nucleus by a straight line that is fitted to the measured shifts of 27 sites. How well it ranks similar crystals hasn't been tested.", "Spin–orbit coupling is left out, which can move the gradients at and beside Sn. In our tests it moved some heavy elements' by next to nothing, and Bi's in Bi₂Se₃ by over half.", "The gradients are those of the magnetic state, whose order, uneven filling of the orbitals or slight distortion can give a site a gradient or an asymmetry that the structure's symmetry forbids.", "The remaining notes are on the crystal's structure and ground state.", "r²SCAN puts the magnetic metals Cr, Fe and Co too low in energy beside many of their compounds, so one that has been made can seem unstable, most of all where that element is among its competing phases.", "r²SCAN can give a metal moments that are too large, or that the real one lacks, and can choose the wrong order."], "caution": "The crystal's structure or ground state is in some doubt; see the notes after the results.", "structure": {"cell": {"a": 9.665, "b": 9.734, "c": 10.13}, "sites": [["Y", "8l", 0, 0.2879, 0.2323], ["Y", "8m", 0.2019, 0, 0.1852], ["Y", "8n", 0.2836, 0.3143, 0], ["Fe", "4g", 0, 0.1159, 0], ["Fe", "4i", 0, 0, 0.3915], ["Sn", "2b", 0, 0.5, 0.5], ["Sn", "2d", 0.5, 0, 0.5]], "relaxed_in": "r²SCAN", "starting_structure": "a calculated one from the Alexandria database"}, "values": {"sites": {"Sn1": {"isomer_shift_mm_per_s": 1.69, "quadrupole_splitting_mm_per_s": -0.43, "Vzz_1e21_V_per_m2": 4.83, "asymmetry": 0.64, "Vzz_axis": "along b", "contact_hyperfine_field_T": null}, "Sn2": {"isomer_shift_mm_per_s": 1.85, "quadrupole_splitting_mm_per_s": 0.22, "Vzz_1e21_V_per_m2": -2.46, "asymmetry": 0.6, "Vzz_axis": "along b", "contact_hyperfine_field_T": null}}, "mean_isomer_shift_mm_per_s": 1.77}, "ground_state": {"method": "r²SCAN", "program": "dft", "energy_above_hull_meV_per_atom": 70, "magnetic_order": "ferromagnetic", "kind_of_order_is_decided_in_this_method": false}, "notes_on_the_results": {"notes": ["At Sn1 the calculation gives a contact hyperfine field of −3.7 T, counted as positive along the crystal's net spin moment.", "At Sn2 the calculation gives a contact hyperfine field of +1.5 T, counted as positive along the crystal's net spin moment.", "By Löwdin's projections, Sn1's valence shell holds 1.41 s and 3.41 p electrons, of which the p orbital along the axis of Vzz holds 1.10 electrons, and the two across it 1.15 each on average; Sn2's valence shell holds 1.38 s and 3.29 p electrons, of which the p orbital along the axis of Vzz holds 1.10 electrons, and the two across it 1.09 each on average. These counts move charge from anions to cations, so they compare only between sites with like neighbours, and to about 0.03 electron. In our tests an imbalance of under 0.2 electron followed the gradient poorly. In a few test crystals an s electron was worth about +3.6 mm/s of shift, and a p electron −0.4.", "The remaining notes are on the crystal's structure and ground state.", "The crystal's relaxation moved far from the starting structure.", "The magnetic order is undecided, since the lowest states are too close to rank with confidence."]}, "run_times": {"this_property": ["r²SCAN single point with electric field gradients, 2 runs (18 atoms, spin-polarised): 49 s (192 k-points) and 87 s (500 k-points) on 16 vCPUs (AMD EPYC).", "r²SCAN single point (18 atoms, 192 k-points, spin-polarised): 61 s on 16 vCPUs (AMD EPYC).", "Together these used 53 vCPU-minutes."]}}